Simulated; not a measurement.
{"formula": "K2SnCl6", "space_group": "P4/mnc", "property": "large polarons", "method": {"name": "r²SCAN+rVV10, by Fröhlich's model and Feynman's solution of it, from the band masses, the Born charges and the vibrations at Γ, with the response to a field in r²SCAN", "program": "dft", "known_error": "In our tests on six simple semiconductors and halides, the electrons' coupling lay within 20% of the value that follows from measurements in five (listed by Devreese, arXiv:cond-mat/0004497) and was half of it in CuCl (whose measured phonon we took from memory), and holes, edges of d or f bands and compounds of Pb, Bi or Po weren't tested."}, "notes": ["Spin–orbit coupling is left out. Where an edge is made of the levels of Sn, other than s levels, it can change that carrier's mass severalfold, and the other values change with the mass.", "Masses are in electron masses, at the polar phonons' energy from each band edge, and α is the Fröhlich coupling. The model leaves out short-range forces, which can trap a carrier whatever its α.", "The remaining notes are on the crystal's structure and ground state.", "The gap of a halide in r²SCAN+rVV10 is typically 25 to 35% too narrow, by our tests."], "caution": "Some of these results are doubtful; see the notes after them.", "structure": {"cell": {"a": 6.876, "c": 10.22}, "sites": [["K", "4d", 0, 0.5, 0.25], ["Sn", "2a", 0, 0, 0], ["Cl", "4e", 0, 0, 0.24], ["Cl", "8h", 0.2028, 0.2907, 0]], "relaxed_in": "r²SCAN+rVV10", "starting_structure": "a measured one from the Crystallography Open Database"}, "values": {"electron_frohlich_coupling": null, "electron_polaron_binding_meV": null, "electron_polaron_mass_m_e": null, "hole_frohlich_coupling": null, "hole_polaron_binding_meV": null, "hole_polaron_mass_m_e": null, "mean_longitudinal_polar_phonon_meV": null}, "ground_state": {"method": "r²SCAN+rVV10", "program": "dft", "energy_above_hull_meV_per_atom": 0, "magnetic_order": "none"}, "notes_on_the_results": {"notes": ["A vibration at Γ is imaginary, at 22i cm⁻¹, so the crystal would distort. That vibration's kinetic energy is 70% Cl and 30% K.", "ε∞ is 2.83. What follows is for the undistorted crystal, and leaves out any vibration that stays imaginary with the long wave's own field. By the others, 1/ε∞ − 1/ε₀, as a mean over directions, is 0.211. The longitudinal polar modes that screen most lie between 8 and 42 meV. One mean stands for them only roughly. Of all this, only ε∞ counts as a value.", "Electrons, at Γ: the conductivity mass is 0.59, and α uses ⟨√m⟩² = 0.59. Summed over the polar modes, α is 4.53, and with a mean phonon of 19 meV the length √(ħ/2mω) is 18.4 Å. The polaron is bound by 92.6 meV, and its mass is 1.8. None of these numbers for the electrons counts as a value, since the crystal would distort.", "Holes, at Γ: the conductivity mass is 1.9, and α uses ⟨√m⟩² = 2.0, over 3 bands. Summed over the polar modes, α is 8.53, and with a mean phonon of 19 meV the length √(ħ/2mω) is 10.0 Å. The polaron is bound by 201 meV, and its mass is 180. With the band's anisotropy, the coupling is taken to add to the polaron's mass as α = 9.70 would in a round band. The bands' mixing, which is left out, would make the polaron heavier. By direction and band, the masses run from about 0.94 to 12 or more, so one mass stands for them only roughly. The polaron's binding and mass are unsure, since so strongly coupled a carrier may well trap itself and hop, which a large polaron's model doesn't describe. Another valley at R, 0.11 eV further from the gap, is left out. None of these numbers for the holes counts as a value, since the crystal would distort."]}, "run_times": {"this_property": ["r²SCAN+rVV10 finite-difference Γ-point phonons with their ground state (18 atoms, 36 k-points): 69 s on 16 vCPUs (AMD EPYC).", "r²SCAN DFPT permittivity and Born charges with their ground state (18 atoms, 36 k-points, further k-points of its own for the field's response): 17 s on 16 vCPUs (AMD EPYC).", "r²SCAN+rVV10 single point with band energies (18 atoms, 36 k-points, bands at 49 k-points): 13 s on 16 vCPUs (AMD EPYC).", "r²SCAN+rVV10 single point with band energies, 3 runs (18 atoms, 36 k-points): from 10 s to 11 s (both of those: bands at 4 k-points) on 4 vCPUs (AMD EPYC), summing to 32 s.", "Together these used 29 vCPU-minutes."]}}